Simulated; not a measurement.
{"formula": "RhAuBi4", "space_group": "C2/c", "property": "electric field gradients and quadrupole couplings", "method": {"name": "r²SCAN+rVV10", "program": "dft", "known_error": "These runs use's own PAW data, which differ from the ground state's."}, "notes": ["Spin–orbit coupling is left out, which can move the gradients at and beside Au and Bi. In our tests it moved some heavy elements' by next to nothing, and Bi's in Bi₂Se₃ by over half."], "caution": "Some of these results are doubtful; see the notes after them.", "values": {"sites": {"Rh": {"Vzz_1e21_V_per_m2": -2.43, "asymmetry": 0.17}, "Au": {"Vzz_1e21_V_per_m2": -16.2, "asymmetry": 0.88, "isotope": "197Au", "quadrupole_coupling_size_MHz": 214, "highest_NQR_line_MHz": 120}, "Bi1": {"Vzz_1e21_V_per_m2": -21.1, "asymmetry": 0.92, "Vzz_axis": "at 26° to its shortest bond (to Rh)", "isotope": "209Bi", "quadrupole_coupling_size_MHz": 215, "highest_NQR_line_MHz": 33.3}, "Bi2": {"Vzz_1e21_V_per_m2": -31.9, "asymmetry": 0.68, "Vzz_axis": "at 27° to its shortest bond (to Rh)", "isotope": "209Bi", "quadrupole_coupling_size_MHz": 326, "highest_NQR_line_MHz": 52.2}}}, "structure": {"cell": {"a": 8.769, "b": 12.968, "c": 6.347, "beta": 119.22}, "sites": [["Rh", "4e", 0, 0.0097, 0.25], ["Au", "4e", 0, 0.373, 0.25], ["Bi", "8f", 0.1316, 0.1696, 0.5995], ["Bi", "8f", 0.2182, 0.4358, 0.814]], "relaxed_in": "r²SCAN+rVV10", "starting_structure": "a calculated one from the Alexandria database"}, "ground_state": {"method": "r²SCAN+rVV10", "program": "dft", "energy_above_hull_meV_per_atom": 79, "magnetic_order": "none"}, "notes_on_the_results": {"notes": ["The gradients are for atoms at rest. Vzz is the tensor's principal value of largest size. A coupling is the size of eQVzz/h, for the isotope's tabulated quadrupole moment Q (Stone, IAEA, INDC(NDS)-0833, 2021, and for Bi arXiv:2503.19488). A site's number counts its element's sites in the structure's order.", "By Löwdin's projections in the DFT code, Bi1's p orbital along the axis of Vzz holds 1.08 electrons, and the two across it 1.01 each on average; Bi2's p orbital along the axis of Vzz holds 1.07 electrons, and the two across it 1.00 each on average. These counts move charge from anions to cations, so they compare only between sites with like neighbours, and to about 0.03 electron. In our tests an imbalance of under 0.2 electron followed the gradient poorly.", "The gradient at Au is less sure than the known error says. Those of linear gold(I) were 11 to 38% too small, and those of square-planar gold(III) up to 1.9 mm/s off, most of all where the measured one is near zero.", "At Rh and Au, a coarser mesh of k-points may change the gradient by up to a quarter, or by 0.04 × 10²¹ V/m² where it is small.", "Where the asymmetry is near 1, Vzz's sign and axis say little.", "The remaining notes are on the crystal's structure and ground state.", "Another structure of this formula, one from Alexandria in space group P4/mmm, lies 49 meV per atom below the crystal."]}, "run_times": {"this_property": ["r²SCAN+rVV10 single point with electric field gradients (12 atoms, 640 k-points): 78 s on 16 vCPUs (Intel Xeon).", "r²SCAN+rVV10 single point with electric field gradients on a coarser k-mesh as a check (12 atoms, 320 k-points): 1.8 min on 4 vCPUs (Intel Xeon).", "r²SCAN+rVV10 single point (12 atoms, 320 k-points): 56 s on 16 vCPUs (Intel Xeon).", "Together these used 43 vCPU-minutes."]}}